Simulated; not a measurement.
{"formula": "VW2Ru9", "space_group": "P4/mmm", "property": "plasma frequency and Fermi velocity", "method": {"name": "r²SCAN", "program": "The DFT code and BoltzTraP2 26.3.1", "known_error": "In our tests on 28 metals, its plasma frequencies missed the measured ones by 13% in the median and were mostly too high, most of all in the magnets Fe and FeSn, at 1.7 and 2.6 times the measured."}, "notes": ["BoltzTraP2 interpolated the bands from 5325 irreducible k-points. The sums over the Fermi surface are at 300 K, without spin–orbit coupling. The plasma frequency is Drude's, unscreened. All electrons are taken to have one mean free path λ, which isn't calculated. Correlations that make electrons heavier are left out."], "values": {"plasma_frequency_eV": 7.05, "rms_fermi_velocity_1e5_m_per_s": 5.45, "resistivity_times_mean_free_path_1e-16_ohm_m2": 5.98, "lowest_plasma_frequency_eV": 6.56, "highest_plasma_frequency_eV": 7.28, "resistivity_times_mean_free_path_along_best_axis_1e-16_ohm_m2": 5.53, "resistivity_times_mean_free_path_along_worst_axis_1e-16_ohm_m2": 7.15}, "structure": {"cell": {"a": 3.817, "c": 11.426}, "sites": [["V", "1a", 0, 0, 0], ["W", "2g", 0, 0, 0.3306], ["Ru", "1c", 0.5, 0.5, 0], ["Ru", "2e", 0, 0.5, 0.5], ["Ru", "2h", 0.5, 0.5, 0.332], ["Ru", "4i", 0, 0.5, 0.1635]], "relaxed_in": "r²SCAN", "starting_structure": "a calculated one from the Alexandria database"}, "ground_state": {"method": "r²SCAN", "program": "dft", "energy_above_hull_meV_per_atom": 66, "magnetic_order": "none"}, "notes_on_the_results": {"notes": ["The plasma frequency is 7.28 eV in the ab plane and 6.56 along c, with a root mean square of 7.05. On their own k-mesh, these sums have 0.89 states per eV and atom at the Fermi level.", "The resistivity times λ is 5.53 × 10⁻¹⁶ Ω m² in the ab plane and 7.15 along c, with a harmonic mean of 5.98."]}, "run_times": {"this_property": ["r²SCAN single point with band energies (12 atoms, 256 k-points, bands at 56 k-points): 33 s on 4 vCPUs (Intel Xeon).", "r²SCAN single point with band energies, 18 runs (12 atoms, 256 k-points): from 12 s (bands at 126 k-points) to 39 s (bands at 761 k-points) on 16 vCPUs (Intel Xeon), summing to 8.9 min.", "BoltzTraP2, band interpolation and Boltzmann transport, 5 runs (12 atoms, 17 bands): from 7 s (56 irreducible k-points) to 36 s (1,944 irreducible k-points) on 4 vCPUs (AMD EPYC), summing to 73 s.", "BoltzTraP2, band interpolation and Boltzmann transport (12 atoms, 17 bands, 5,325 irreducible k-points): 2.6 min on 32 vCPUs (AMD EPYC).", "Together these used 3.9 vCPU-hours."]}}